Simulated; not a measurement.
{"formula": "La3ScSn2", "space_group": "Immm", "property": "orbital make-up of the electronic states", "method": {"name": "r²SCAN, with Löwdin's projections of the states", "program": "our DFT code", "known_error": "In our tests on 61 crystals, our DFT code and VASP agreed within 0.05 eV on a centre and 1 point on a share nine times in ten, but another choice of orbitals often changes a share by 10 to 60% of itself, and typically moves a centre by 0.1 eV, or by 0.3 for an early metal's d and 0.7 for a metal's p."}, "notes": ["Our DFT code projects the states on free atoms' orbitals, made orthogonal by Löwdin's method, and our own script averages over energy, so counts and shares are approximate.", "A shell's centre is the mean energy of the middle 80% of its filled states, over all its element's atoms, and its marks are the means around their 10% and 90% points. Its count includes its share of the bonds, so a formally empty shell has one too.", "Energies are from the Fermi level, and states are counted down to −12 eV, or −17 for La 5d, Sc 3d, Sn 5s and Sn 5p. A shell may have gaps between its marks, so its centre is a mean and needn't be a level. Weight in a distant band can pull a mark far out, and the centre too.", "Densities of states are of both spins, and are converged to about 5%, except beside narrow peaks and in dips. Those at the Fermi level are averaged over about 0.1 eV, so beside a steep edge they take in its tail.", "The rest of the states lies in shells that aren't named, such as most elements' outer s, or in no orbital, as between the atoms. Most metals' empty p shells aren't projected on, so their neighbours' counts and shares take in part of that weight.", "The d shells of La and Sc are wide enough to take in part of the neighbours' states, so their weight in the filled states and at the Fermi level can be too high.", "The f shell of La is empty in the free atom, so its count is mixed in from other states, and its weight in the filled states and at the Fermi level depends much on the projection.", "These states are calculated without spin–orbit coupling, which would split Sn 5p.", "The remaining notes are on the crystal's structure and ground state.", "r²SCAN can give a metal moments that are too large, or that the real one lacks, and can choose the wrong order."], "values": {"filled_shells": {"La 5d": {"electrons_per_atom": 2.2, "centre_eV": -1.44, "lower_mark_eV": -4.7, "upper_mark_eV": -0.3}, "La 4f": {"electrons_per_atom": 0.1, "centre_eV": -1.05, "lower_mark_eV": -3.0, "upper_mark_eV": -0.2}, "Sc 3d": {"electrons_per_atom": 1.6, "centre_eV": -1.09, "lower_mark_eV": -3.4, "upper_mark_eV": -0.2}, "Sn 5s": {"electrons_per_atom": 1.4, "centre_eV": -7.05, "lower_mark_eV": -7.4, "upper_mark_eV": -6.1}, "Sn 5p": {"electrons_per_atom": 3.1, "centre_eV": -1.69, "lower_mark_eV": -2.8, "upper_mark_eV": -0.8}}, "states_at_the_fermi_level_per_eV_per_atom": 0.71, "mean_states_per_eV_per_atom_in_ranges_from_the_fermi_level": {"−1.5 to 0 eV": 0.95, "−0.3 to 0 eV": 0.66, "0 to 0.3 eV": 0.82, "0 to 1.5 eV": 1.18}, "shares_at_the_fermi_level_percent": {"La 5d": 52, "Sc 3d": 23, "Sn 5p": 8, "La 4f": 6, "the rest": 10}, "states_at_the_fermi_level_per_eV_per_atom_of_its_element": {"La 5d": 0.75, "La 4f": 0.084, "Sc 3d": 0.99, "Sn 5s": 0.009, "Sn 5p": 0.17}}, "structure": {"cell": {"a": 4.565, "b": 4.9, "c": 17.31}, "sites": [["La", "2a", 0, 0, 0], ["La", "4j", 0.5, 0, 0.1773], ["Sc", "2c", 0.5, 0.5, 0], ["Sn", "4j", 0.5, 0, 0.3708]], "relaxed_in": "r²SCAN", "starting_structure": "a calculated one from the Alexandria database"}, "ground_state": {"method": "r²SCAN", "program": "our DFT code", "energy_above_hull_meV_per_atom": 41, "magnetic_order": "ferromagnetic"}, "notes_on_the_results": {"notes": ["Within 1.5 eV of the Fermi level the density of states, per eV and atom and averaged over about 0.1 eV, is highest (2.00) at the upper end of that range. Within 1.5 eV of the Fermi level it is lowest (0.63) at −0.15 eV."]}, "run_times": {"this_property": ["Our DFT code, r²SCAN single point with density of states (6 atoms, 8×8×8 k-mesh, 15×15×15 k-mesh for the density of states, spin-polarised): 76 s on 16 vCPUs (AMD EPYC)."]}}